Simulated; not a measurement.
{"formula": "BaPt2In2", "space_group": "I4/mmm", "property": "relaxed structure and formation energy", "method": {"name": "r²SCAN", "program": "our DFT code", "known_error": "On alloys and other crystals with few anions or none in our tests, it missed measured formation enthalpies by 0.05 eV per atom and volumes by 1.5% on average. Its competing phases and elements may have used any of our builds. Put on one zero, their energies agreed within 0.13 meV per atom in nine of ten, but about one magnetic run in fifty ended in another state."}, "notes": ["A learned potential took the relaxation's first steps, and DFT finished it. No distortion of lower symmetry was looked for, except any that an order of spins or orbitals brings, so the crystal may be unstable against one.", "The values with spin–orbit coupling rest on a further run, with no atom moved. All the others leave it out. In our tests on six compounds, our DFT code and VASP differed by 0.01 eV per atom on average in the coupling's effect on the formation energy.", "The hull is built from a list of measured and predicted phases of these elements, in the same method. Most of those were relaxed by a learned potential and then loosely by DFT, which in a few left the potential's cell as it was.", "In our tests the cohesive energies of 22 transition metals missed by 0.4 eV per atom on average, and a compound carries its elements' errors in proportion.", "The states at the Fermi level are averaged over about 0.1 eV.", "The formation energy is relative to bcc Ba, fcc Pt and tetragonal In.", "The relaxed crystal is itself among the listed phases, one from the Materials Project."], "caution": "Some of these results are doubtful; see the notes after them.", "structure": {"cell": {"a": 4.56, "c": 11.675}, "sites": [["Ba", "2a", 0, 0, 0], ["Pt", "4e", 0, 0, 0.3841], ["In", "4d", 0, 0.5, 0.25]], "relaxed_in": "r²SCAN", "before_relaxation": {"source": "a calculated one from the Materials Project", "space_group": "I4/mmm", "cell": {"a": 4.574, "c": 11.687}, "sites": [["Ba", "2a", 0, 0, 0], ["Pt", "4e", 0, 0, 0.3836], ["In", "4d", 0, 0.5, 0.25]]}}, "values": {"formation_energy_eV_per_atom": -0.79, "energy_above_hull_meV_per_atom": 1, "cohesive_energy_eV_per_atom": 4.43, "band_gap_eV": 0.0, "states_at_fermi_level_per_eV_per_atom": 0.56, "unenhanced_sommerfeld_coefficient_mJ_per_K2_per_mol_of_atoms": 1.32, "density_g_per_cm3": 10.36, "volume_Å3_per_atom": 24.28, "magnetic_order": "none", "formation_energy_with_spin_orbit_eV_per_atom": -0.761, "band_gap_with_spin_orbit_eV": 0.0, "states_at_fermi_level_with_spin_orbit_per_eV_per_atom": 0.56, "dimensions_of_bonding": 3, "is_polar": false, "nearest_neighbours_Å": {"Pt–Pt": 2.71, "Pt–In": 2.77, "Ba–Pt": 3.5}, "neighbours": {"Ba": "8 Pt at 3.50 Å and 8 In at 3.70 Å", "Pt": "1 Pt at 2.71 Å, 4 In at 2.77 Å and 4 Ba at 3.50 Å", "In": "4 Pt at 2.77 Å, 4 In at 3.22 Å and 4 Ba at 3.70 Å [distorted cuboctahedron]"}, "lowest_mixture_of_other_formulas": [{"formula": "Ba4Pt9In13", "space_group": "P-6m2", "share_of_atoms": 0.8, "formation_energy_eV_per_atom": -0.765, "structure_is_by_analogy": true}, {"formula": "Ba2Pt3", "space_group": "Cmce", "share_of_atoms": 0.154, "formation_energy_eV_per_atom": -0.903, "structure_is_from": "OQMD"}, {"formula": "BaPt2", "space_group": "Fd-3m", "share_of_atoms": 0.046, "formation_energy_eV_per_atom": -0.863, "structure_is_from": "the Materials Project"}], "energy_above_that_mixture_meV_per_atom": 1}, "notes_on_the_results": {"notes": ["Learned potentials relaxed some other structures of this formula and put them higher, and DFT didn't calculate them, so one may still be lower. The nearest is in space group C2/c, and is estimated to lie about 15 meV per atom higher.", "No lower state came from starting with parallel or opposed spins."]}, "run_times": {"relaxation_and_ground_state": ["The learned potential PET-MAD, first guess at the structure, which DFT may not use (5 atoms): 10 s on 4 vCPUs (AMD EPYC).", "Our DFT code, r²SCAN single point, 11 runs: from 4 s (5 atoms, 75 k-points, spin-polarised) to 51 s (10 atoms, 128 k-points, spin-polarised, light settings) on 4 vCPUs, summing to 3.6 min.", "Our DFT code, r²SCAN relaxation (5 atoms, 400 k-points, 5 steps): 8 s on 4 vCPUs (Intel Xeon 6975P-C).", "Our DFT code, r²SCAN single point with band energies (5 atoms, 400 k-points, bands at 153 k-points): 18 s on 4 vCPUs (Intel Xeon 6975P-C).", "Our DFT code, r²SCAN single point with density of states (5 atoms, 147 k-points, 1,176-point k-mesh for the density of states): 8 s on 4 vCPUs (Intel Xeon 6975P-C).", "Our DFT code, r²SCAN+SOC single point with density of states (5 atoms, 147 k-points, 1,176-point k-mesh for the density of states): 18 s on 4 vCPUs (Intel Xeon 6975P-C).", "Together these used 19 vCPU-minutes."]}}